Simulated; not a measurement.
{"formula": "HfPd5Cu2", "space_group": "I4/mmm", "property": "electric field gradients and quadrupole couplings", "method": {"name": "r²SCAN", "program": "our DFT code", "known_error": "In our tests on 74 crystals, 83 quadrupole couplings of various elements lay typically 10% from the measured ones, and within 25% four times in five, though small ones can be far off."}, "notes": ["The gradients are for atoms at rest. Vzz is the tensor's principal value of largest size. A coupling is the size of eQVzz/h, for the isotope's tabulated quadrupole moment Q (Stone, IAEA, INDC(NDS)-0833, 2021). A site's number counts its element's sites in the structure's order.", "Spin–orbit coupling is left out, which can move the gradients at and beside Hf. In our tests it moved some heavy elements' by next to nothing, and Bi's in Bi₂Se₃ by over half."], "caution": "Some of these results are doubtful; see the notes after them.", "values": {"sites": {"Hf": {"Vzz_1e21_V_per_m2": -2.92, "asymmetry": 0.0, "isotope": "177Hf", "quadrupole_coupling_size_MHz": 238, "highest_NQR_line_MHz": 51.0}, "Pd1": {"Vzz_1e21_V_per_m2": -9.14, "asymmetry": 0.0, "isotope": "105Pd", "quadrupole_coupling_size_MHz": 146, "highest_NQR_line_MHz": 43.7}, "Pd2": {"Vzz_1e21_V_per_m2": -6.33, "asymmetry": 0.48, "isotope": "105Pd", "quadrupole_coupling_size_MHz": 101, "highest_NQR_line_MHz": 29.1}, "Cu": {"Vzz_1e21_V_per_m2": 0.13, "asymmetry": 0.0, "Vzz_axis": "along c", "isotope": "63Cu", "quadrupole_coupling_size_MHz": 0.691, "highest_NQR_line_MHz": 0.346}}}, "structure": {"cell": {"a": 4.041, "c": 14.232}, "sites": [["Hf", "2a", 0, 0, 0], ["Pd", "2b", 0, 0, 0.5], ["Pd", "8g", 0, 0.5, 0.1345], ["Cu", "4e", 0, 0, 0.2508]], "relaxed_in": "r²SCAN", "starting_structure": "a guess, made by putting other elements into another crystal's structure, and relaxing or resizing it with learned potentials"}, "ground_state": {"method": "r²SCAN", "program": "our DFT code", "energy_above_hull_meV_per_atom": 0, "magnetic_order": "none"}, "notes_on_the_results": {"notes": ["By Löwdin's projections, Cu's d orbitals hold 9.78 electrons, and dxy + dx²−y² − (dxz + dyz)/2 − dz² is +0.02, with z along the axis of Vzz. These counts move charge from anions to cations, so they compare only between sites with like neighbours, and to about 0.03 electron. A positive imbalance makes Vzz more positive, but uneven p orbitals, which aren't counted, often outweigh it.", "The gradient at Pd1 and Pd2 is what is left of large parts that cancel. In our repeats of gradients over 0.3 × 10²¹ V/m² that passed our other checks, our DFT code's and VASP's sizes differed by over a quarter at 3 of 36 sites of Pd and 12 of 55 of Pt.", "At Hf, Pd1 and Pd2, a coarser mesh of k-points may change the gradient by up to a quarter, or by 0.04 × 10²¹ V/m² where it is small."]}, "run_times": {"this_property": ["Our DFT code, r²SCAN single point with electric field gradients (8 atoms, 3,200 k-points): 21 s on 16 vCPUs (AMD EPYC).", "Our DFT code, r²SCAN single point with electric field gradients (8 atoms, 1,728 k-points): 41 s on 4 vCPUs (AMD EPYC).", "Our DFT code, r²SCAN single point (8 atoms, 800 k-points): 25 s on 4 vCPUs (AMD EPYC).", "Together these used 10 vCPU-minutes."]}}